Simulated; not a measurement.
{"formula": "La2O3", "space_group": "P-3m1", "property": "point defect", "of": {"defect": "Pd on La's site"}, "method": {"name": "HSE06 supercell at one k-point, with the atoms relaxed from where r²SCAN left them after a search in PBEsol, and corrected for its size, with r²SCAN's changes of energy in a larger supercell of 120 atoms", "program": "VASP 6.6.1, with our DFT code for the band gap and the permittivities, and pydefect 0.10.1 for the correction", "known_error": "Twelve levels of V to Ni in five semiconductors, none an oxide or halide, lay 0.2 eV too near the valence band on average and up to 0.75; those tests had no larger supercell, no relaxation in the hybrid and no 4d or 5d guest. This method failed a later check on impurities of many sorts, though it would have passed without the cases in Ge. It missed 11 of 52 measured levels, and we allowed at most a fifth. With each missed one put at a band edge, it was off by 17% of the gap on average, and a guess of mid-gap by 24%. That leaves out 54 more, which it hadn't settled or hadn't been run for. Of the 33 in hosts other than Ge it missed 2, and was off by 9%, against that guess's 24%."}, "notes": ["Charges from +3 to −3 were calculated, in a supercell of 60 atoms whose images lie 10.0 Å apart. There, at one mean-value k-point, away from Γ, VASP relaxed 35 defect structures with PBEsol, and then, with r²SCAN, the best at each charge that the defect held. A relaxation stops, often at its first step in the second functional, once it is predicted to gain under 4 meV more in the first or 8 meV in the second, and that gain is counted. One that runs out of steps may have up to 50 meV left. The size correction (after Kumagai and Oba) uses a static permittivity of 26 to 27 by axis.", "Where Pd has a partly filled d or f shell, its levels are less sure, since its starting structures and spins come from semilocal functionals, and a hybrid too can misplace such a shell. Much of the conduction-band bottom lies on La, whose 4f levels r²SCAN misplaces, so the defect's levels are less sure than usual.", "The remaining notes are on the crystal's structure and ground state.", "The gap in r²SCAN is typically 20 to 30% too narrow, by our tests."], "caution": "Some of these results are doubtful; see the notes after them.", "structure": {"cell": {"a": 3.935, "c": 6.126}, "sites": [["La", "2d", "1/3", "2/3", 0.2461], ["O", "1a", 0, 0, 0], ["O", "2d", "1/3", "2/3", 0.6461]], "relaxed_in": "r²SCAN", "starting_structure": "a calculated one from the Materials Project"}, "values": {"host_band_gap_eV": 5.28, "stable_charges": [3, 2, 1, -1, -3], "further_charges_may_be_stable": true, "transition_levels": [{"charges": "+3/+2", "above_valence_band_eV": 0.63, "below_conduction_band_eV": 4.65}, {"charges": "+2/+1", "above_valence_band_eV": 1.21, "below_conduction_band_eV": 4.07}, {"charges": "+1/-1", "above_valence_band_eV": 1.24, "below_conduction_band_eV": 4.03}, {"charges": "-1/-3", "above_valence_band_eV": 3.24, "below_conduction_band_eV": 2.03}]}, "ground_state": {"method": "r²SCAN", "program": "our DFT code", "energy_above_hull_meV_per_atom": 0, "magnetic_order": "none"}, "notes_on_the_results": {"notes": ["VASP then relaxed the perfect cell and seven of the defect's structures in HSE06, on the same lattice. The perfect cell's atoms moved by up to 0.01 Å, which gained 0.01 eV, and the defect's structures were given the same moves beforehand. The valence-band top is the perfect cell's highest level, moved by r²SCAN's step from its k-point to the true top. The gap of 5.28 eV is HSE06's by our DFT code on r²SCAN's structure, less the 0.01 eV by which relaxing narrowed it at the cell's k-point.", "With r²SCAN, VASP also relaxed the states that are stable or nearly so in a larger supercell, of 120 atoms whose images lie 13.6 Å apart, and corrected them likewise. That changed their energies by −0.07 eV at +3, −0.04 eV at +2, −0.16 eV at +1, +0.03 eV at 0, +0.04 eV at −1, +0.06 eV at −2 and +0.13 eV at −3. HSE06 wasn't run in that cell, and its energies at those charges are given the same changes. A still larger cell might move a level by up to as much again, either way.", "As the Fermi level rises through the gap, the defect's charge goes from +3 to +2, then +1, then −1, then −3. (+3/+2) lies 0.63 eV above the valence-band top and 4.65 eV below the conduction-band bottom. (+2/+1) lies 1.21 eV above the valence-band top and 4.07 eV below the conduction-band bottom. (+1/−1) lies 1.24 eV above the valence-band top and 4.03 eV below the conduction-band bottom. It takes more than one electron at once (negative U), and there the charge 0 lies 0.12 eV higher. (−1/−3) lies 3.24 eV above the valence-band top and 2.03 eV below the conduction-band bottom. It takes more than one electron at once, but there the charge −2 lies 0.08 eV higher, so near that a negative U isn't shown.", "Counting from the valence-band top, the study from r²SCAN's energies, in HSE06's gap of 5.29 eV on r²SCAN's structure, has (+3/+2) at 0.83 eV; (+2/+1) at 0.85 eV; (+1/−1) at 1.49 eV; (−1/−3) at 3.28 eV.", "At a charge of −1, it has 4 O at 2.00 to 2.10 Å, where La had 7 O at 2.36 to 2.73 Å (of which 3 O are now 3.59 to 3.89 Å away), and lies 1.2 Å off the site. At a charge of −3, it has 3 O at 2.06 to 2.82 Å, where La had 7 O at 2.36 to 2.73 Å (of which 4 O are now 3.10 to 3.96 Å away), and lies 1.2 Å off the site, and one O atom has moved 1.1 Å away from the defect's site. At a charge of +1, it has 6 O at 2.08 to 2.12 Å, where La had 7 O at 2.36 to 2.73 Å (of which 1 O is now 3.84 Å away), and lies 0.3 Å off the site, and one O atom has moved 1.1 Å away from the defect's site. At a charge of +2, with one unpaired electron and 55% of the atoms' spin on one Pd, it has 5 O at 1.97 to 2.38 Å, where La had 7 O at 2.36 to 2.73 Å (of which 2 O are now 3.35 to 3.75 Å away), and lies 0.9 Å off the site, and one O atom has moved 2.0 Å off its site, and two O have formed a bond of 1.46 Å. At a charge of +3, it has 5 O at 1.94 to 2.07 Å, where La had 7 O at 2.36 to 2.73 Å (of which 2 O are now 3.01 to 3.58 Å away), and lies 0.7 Å off the site, and one O atom has moved 2.0 Å off its site, and two O have formed a bond of 1.42 Å.", "The defect's own relaxation in HSE06 gained 0.07 eV at +3, 0.04 eV at +2, 0.03 eV at +1, 0.03 eV at 0, 0.02 eV at −1, 0.03 eV at −2 and 0.03 eV at −3.", "The following capture's numbers are only for information, and aren't settled, since one of its two states isn't counted as stable. At a charge of −3 the defect can capture a hole from the valence-band top, which frees 3.17 eV. The atoms then move, by 4.1 amu^½ Å in mass-weighted distance, and give 1.12 eV to phonons, so the emission peaks at 2.05 eV. Of that relaxation, 0.30 eV is the correction for the cell's size, mostly for the ions' polarisation beyond it. The motion and its forces are only those within the cell. By the forces that set off that motion, the phonons' mean energy is 40 meV, and so the Huang–Rhys factor is 28. That makes the band 0.50 eV wide at half its height in the cold, and 0.62 eV at 300 K. The two states' parabolas cross 0.95 eV up, which is the classical barrier to capture without light. Any error in HSE06's gap passes into these energies. This capture is at the level (−2/−3), 3.17 eV above the valence-band top and 2.11 eV below the conduction-band bottom. That isn't among the levels above, since the state at a charge of −2 misses being stable by 0.08 eV where it comes nearest. In that state, with one unpaired electron and 76% of the atoms' spin on one Pd, it has 3 O at 2.08 to 2.34 Å, where La had 7 O at 2.36 to 2.73 Å (of which 4 O are now 2.96 to 3.79 Å away), and lies 1.1 Å off the site.", "No charge more positive than +3 was calculated, though it may reach one, so a level may be missing. Each charge's spin was chosen at a k-point that splits degenerate levels, and in PBEsol unless another came close there, so a higher one may be the true one. Only the nearest neighbours are listed, so longer bonds may be left out.", "In r²SCAN another spin lay about as low at a charge of +3. The hybrid may not have been run with that spin, so such a charge may be more stable than it seems here.", "HSE06 often makes so wide a gap too narrow, by a few tenths of an eV or, in the widest, by over 2 eV, so levels may lie further from one edge or both than is given, and one just inside the true gap may be missed.", "The functionals r²SCAN and HSE06 agree that this defect can turn positive (a donor level) or negative (an acceptor level), and that it is stable at a charge of +3, +2, +1, −1 and −3. A level counts here however deep it is, and needn't dope the crystal. Further charges may be stable in each. Of the levels that can be compared, (+2/+1) differs most: r²SCAN and HSE06 put it 16% and 23% of the way up their gaps, and differ by 7% of the gap. These results aren't independent: the hybrid starts from r²SCAN's structures and spins and tries no other charge, and r²SCAN takes HSE06's band edges. The defect wasn't calculated in DD-RSH-CAM.", "Across a series of dopants on La's site in this crystal, r²SCAN and HSE06 mostly agree on the trend of the levels that both give as values. Among 10 dopants, 46 pairs of those levels have the same charges and lie at least 5% of the gap apart in some functional, and both put 45 of these pairs in the same order. That leaves out any level that one of them doesn't settle, on which they may agree less. On whether a dopant can turn positive, negative, both or neither anywhere in the gap, they agree for 9 of the 9 whose stable charges both give. DD-RSH-CAM has too few of those levels to be compared."]}, "run_times": {"this_property": ["Our DFT code, r²SCAN single point (5 atoms, 144 k-points): 5 s on 4 vCPUs (AMD EPYC).", "Our DFT code, HSE06 single point with band energies (5 atoms, 75 k-points, bands at 7 k-points): 27 s on 16 vCPUs (AMD EPYC).", "Our DFT code, r²SCAN single point with band energies (5 atoms, 288 k-points, bands at 4 k-points): 5 s on 4 vCPUs (AMD EPYC).", "Our DFT code, r²SCAN DFPT Γ-point phonons, permittivity and Born charges with their ground state (5 atoms, 144 k-points, further k-points of its own for the field's response): 17 s on 4 vCPUs (AMD EPYC).", "pydefect, finite-size charge corrections, 53 runs: 1 to 3 s each on 4 vCPUs (AMD EPYC), summing to 2.0 min.", "Its runs, timed or not, include those on the perfect crystal, and the semilocal search for the defect's structures."]}}